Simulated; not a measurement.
{"formula": "K2FeBr4", "space_group": "P-1", "property": "effective masses", "method": {"name": "r²SCAN+U+rVV10 without spin–orbit coupling or phonons, as the bare bands' conductivity masses, averaged over each edge's carriers at 300 K", "program": "The DFT code and BoltzTraP2 26.3.1"}, "notes": ["A carrier's mass is the harmonic mean over directions.", "The distance to the next band is the least at one k-point, among the states within 0.1 eV of the edge.", "The moments are held in their order, which a real crystal may have lost at 300 K. Another order, even of nearly the same energy, can halve or double a heavy mass.", "Values are capped at 50 mₑ. A heavier mass is only rough, and the interpolation's noise can make it far too light.", "These masses can depend strongly on the U, and with the same U two codes differed by a quarter in one of our tests. Real carriers in such a crystal may hop as small polarons, which are left out.", "The remaining notes are on the crystal's structure and ground state.", "In our tests on five chlorides and bromides, the gap in r²SCAN with a U was up to 1.5 eV too narrow.", "r²SCAN+U+rVV10 can choose the wrong magnetic order, or give one to a crystal that really has none.", "With a U, an order of the d orbitals can distort a crystal far more than it really does."], "caution": "Some of these results are doubtful; see the notes after them.", "structure": {"cell": {"a": 7.269, "b": 7.391, "c": 8.939, "alpha": 89.46, "beta": 71.49, "gamma": 89.14}, "sites": [["K", "2i", 0.2169, 0.2278, 0.446], ["K", "2i", 0.2576, 0.2667, 0.9351], ["Fe", "2i", 0.2319, 0.7489, 0.6971], ["Br", "2i", 0.002, 0.4963, 0.7448], ["Br", "2i", 0.0017, 0.9961, 0.2285], ["Br", "2i", 0.4099, 0.763, 0.4146], ["Br", "2i", 0.4185, 0.7349, 0.8805]], "relaxed_in": "r²SCAN+U+rVV10 (U = 2.5 eV on Fe)", "starting_structure": "a calculated one from the Alexandria database"}, "values": {"electron_mass_mₑ": "over 50", "electron_masses_by_direction_mₑ": {"at 14° from [01−1]": "over 50", "at 12° from [111]": "over 50", "at 20° from the normal to the bc plane": "over 50"}, "electron_density_of_states_mass_mₑ": 25, "effective_density_of_conduction_states_at_300_K_per_cm3": 3.1e+21, "distance_to_the_next_conduction_band_of_its_spin_eV": 0.0, "hole_mass_mₑ": 44, "hole_masses_by_direction_mₑ": {"at 2° from b": 18, "at 6° from [101]": "over 50", "at 7° from [10−1]": "over 50"}, "hole_density_of_states_mass_mₑ": 17, "effective_density_of_valence_states_at_300_K_per_cm3": 1.7e+21, "distance_to_the_next_valence_band_of_its_spin_eV": 0.0}, "ground_state": {"method": "r²SCAN+U+rVV10", "program": "dft", "energy_above_hull_meV_per_atom": 29, "magnetic_order": "antiferromagnetic"}, "notes_on_the_results": {"notes": ["Electrons: 500 mₑ at 14° from [01−1], 960 at 12° from [111] and 1300 at 20° from the normal to the bc plane, with a harmonic mean of 790. Their density-of-states mass, with all bands and valleys, is 24.9 mₑ. At the edge's own wavevector, the next band of its spin lies 0.01 eV higher. Among the states within 0.1 eV of the edge, that vertical distance falls to zero.", "Holes: 17.8 mₑ at 2° from b, 140 at 6° from [101] and 220 at 7° from [10−1], with a harmonic mean of 44.4. Their density-of-states mass, with all bands and valleys, is 16.7 mₑ. At the edge's own wavevector, the next band of its spin lies 0.03 eV lower. Among the states within 0.1 eV of the edge, that vertical distance falls to zero.", "The magnetic cell is twice as large as the crystal's primitive cell. That folds the bands, so the next band can be the same one, brought from another wavevector.", "The remaining notes are on the crystal's structure and ground state.", "The crystal's relaxation began in space group P2_1/m with 14 atoms in the primitive cell, and didn't keep that symmetry."], "on_the_method": {"known_error": "We have no test on magnets or on bands as narrow as its electrons' and holes', whose masses depend strongly on the functional and the U, and whose real carriers often hop as small polarons."}}, "run_times": {"this_property": ["r²SCAN+U+rVV10 single point with band energies, 4 runs (28 atoms, 60 k-points, spin-polarised): from 77 s (bands at 40 k-points) to 2.3 min (bands at 320 k-points) on 16 vCPUs, summing to 7.2 min.", "BoltzTraP2, band interpolation and Boltzmann transport (28 atoms, 16 bands, 37 irreducible k-points): 3 s on 4 vCPUs (Intel Xeon).", "Together these used 1.9 vCPU-hours."]}}